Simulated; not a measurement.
{"formula": "Rb3Dy2ErS6", "space_group": "C2/m", "property": "refractive index and optical absorption", "method": {"name": "r²SCAN+rVV10 by independent particles, moved to HSE06's gap, without excitons, local fields, phonons or spin–orbit coupling", "program": "our DFT code", "known_error": "We have no test with 4f electrons held in the core, and in our tests on 54 other crystals with direct gaps over 1.2 eV, it missed the refractive index measured below the gap by 3% on average."}, "notes": ["The 4f electrons of Dy and Er are held in the core, so every transition from or to them is missing, and the real crystal can absorb light below these onsets.", "The onsets share the error of HSE06's gap. In our tests on six semiconductors with 4f electrons in the core, HSE06's gap was narrower than the measured one, mostly an edge of absorption, by 0.35 eV on average and by up to 0.6.", "Coordinates of k are in the reciprocal axes of the conventional cell.", "The remaining notes are on the crystal's structure and ground state.", "Dy and Er are calculated as trivalent, with their 4f electrons held in the core, so those moments and levels are left out. Their PAW files are pslibrary's, regenerated with an added f projector that was set by agreement with VASP.", "The gap in r²SCAN+rVV10 is usually too narrow, but the 4f levels that are left out, above all Pr's and Tb's, can really lie inside a wide gap, and make the real one narrower still."], "structure": {"cell": {"a": 6.968, "b": 12.069, "c": 7.954, "beta": 106.98}, "sites": [["Rb", "2a", 0, 0, 0], ["Rb", "4g", 0, 0.3329, 0], ["Dy", "4h", 0, 0.1666, 0.5], ["Er", "2d", 0, 0.5, 0.5], ["S", "4i", 0.2334, 0, 0.6933], ["S", "8j", 0.2299, 0.3345, 0.6931]], "relaxed_in": "r²SCAN+rVV10", "starting_structure": "a calculated one from the Alexandria database"}, "values": {"refractive_index_at_long_wavelengths": 2.15, "electronic_permittivity": 4.62, "refractive_index_at_589_nm": 2.25, "refractive_index_at_589_nm_by_polarisation": {"perpendicular to the ab plane": 2.17, "along b": 2.28, "along a": 2.28}, "birefringence_at_long_wavelengths": 0.084, "birefringence_at_589_nm": 0.106, "abbe_number": 16, "onset_of_direct_absorption_at_1_per_μm_eV": 3.9, "onset_above_band_gap_eV": 0.7, "onset_of_direct_absorption_at_10_per_μm_eV": 3.96, "direct_absorption_at_589_nm_per_μm": 0, "efficiency_of_an_ideal_solar_cell_0.5_μm_thick_by_direct_absorption_percent": 0.1}, "ground_state": {"method": "r²SCAN+rVV10", "program": "our DFT code", "energy_above_hull_meV_per_atom": 0, "magnetic_order_without_4f_moments": "none"}, "notes_on_the_results": {"notes": ["Every transition is moved up by 0.63 eV, which makes the least direct gap 3.63 eV, as in HSE06. The band gap in HSE06 is 3.20 eV, and without phonons nothing is absorbed between the two.", "The transition across r²SCAN+rVV10's least direct gap, at a point near k = (0.5, 0.39, −0.5), is forbidden or nearly so: its Kane energy 2|p|²/m is under 0.01 eV. The first transition at that point whose mean Kane energy is 1 eV or more lies 0.33 eV higher.", "Up to 11 eV, the mean ε₂, smoothed by 0.1 eV, has peaks of 6.8 at 4.7 eV, 7.3 at 7.2 eV, 7.1 at 8.0 eV and 3.4 at 10.1 eV."]}, "run_times": {"this_property": ["Our DFT code, HSE06 single point with band energies (12 atoms, 30 k-points, bands at 5 k-points): 3.3 min on 16 vCPUs (Intel Xeon).", "Our DFT code, r²SCAN+rVV10 single point with independent-particle optics (12 atoms, 63 k-points, 121 bands, k·p interpolation between the k-points): 2.1 min on 4 vCPUs (Intel Xeon).", "Our DFT code, r²SCAN+rVV10 single point with independent-particle optics (12 atoms, 63 k-points, 1 k-point for the optics, 41 empty bands): 49 s on 4 vCPUs (Intel Xeon).", "Together these used 64 vCPU-minutes."]}}